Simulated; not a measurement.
{"material": "amorphous B₅₆Si₄₄ oxide", "nominal_atomic_percent": {"B": 20.59, "O": 63.24, "Si": 16.18}, "how_its_cells_were_made": "The learned potential PET-MAD-S 1.6 cooled 6 melts of about 99 atoms (starting temperature 4100 to 4500 K) at 110 to 120 K/ps, with its pressure corrected to DFT's, to 45% of their starting temperature, and then to 300 K in a few ps. VASP, in r²SCAN+rVV10 without spin, then relaxed each glass's atoms and volume at 0 K. Springs kept the hot anions from pairing. So fast a quench leaves more disorder than a real glass has, and the composition may really crystallise or unmix.", "caution": "Some of these results are doubtful; see the notes after them.", "cell": "Number 2 of 6. One cell's values scatter about the glass's.", "atoms_in_the_cell": {"B": 20, "O": 62, "Si": 16}, "structure": {"method": "A learned potential's quench, last relaxed in r²SCAN+rVV10 by our DFT code.", "cubic_cell_side_angstrom": 11.194, "positions_angstrom": {"B": [[0.64, 8.07, 1.24], [5.83, 1.16, 6.91], [2.1, 6.21, 10.06], [10.11, 0.59, 6.91], [1.56, 6.32, 6.84], [7.8, 8.73, 0.69], [4.59, 2.99, 8.32], [6.57, 7.5, 10.17], [8.48, 5.59, 2.61], [4.62, 1.06, 10.47], [11.11, 2.72, 0.1], [0.06, 3.85, 9.06], [2.27, 3.93, 7.88], [8.24, 1.62, 4.21], [1.5, 10.0, 6.39], [0.45, 7.93, 10.08], [5.33, 3.38, 10.67], [10.91, 2.78, 6.15], [5.84, 6.07, 8.23], [6.03, 8.46, 5.66]], "O": [[5.64, 4.3, 0.44], [0.39, 10.85, 3.77], [6.91, 9.76, 0.7], [2.32, 10.71, 5.57], [0.92, 0.17, 9.88], [5.16, 3.59, 5.0], [9.21, 4.43, 2.65], [2.41, 7.37, 6.63], [10.22, 1.95, 6.99], [5.44, 1.99, 7.91], [2.85, 10.07, 3.12], [4.73, 8.36, 6.04], [5.42, 2.04, 10.99], [10.2, 2.57, 1.09], [4.7, 5.05, 2.84], [5.54, 8.4, 10.14], [4.12, 5.96, 5.26], [2.12, 5.15, 7.29], [4.35, 9.38, 1.1], [8.92, 6.06, 6.68], [9.04, 6.71, 3.16], [7.23, 5.67, 2.02], [10.46, 4.05, 5.92], [5.24, 0.88, 5.66], [1.66, 10.1, 7.74], [9.57, 9.11, 4.1], [4.97, 3.76, 9.41], [6.56, 6.42, 9.33], [0.38, 9.35, 5.89], [7.3, 5.08, 4.8], [0.25, 6.45, 6.54], [5.07, 10.98, 10.36], [3.34, 1.38, 10.08], [7.57, 0.44, 4.15], [6.61, 3.34, 2.86], [1.19, 2.23, 0.23], [1.26, 3.34, 8.6], [2.62, 5.23, 10.55], [9.79, 0.03, 5.69], [0.37, 3.29, 3.18], [1.48, 7.21, 9.47], [4.59, 6.55, 7.93], [2.32, 1.44, 3.66], [10.33, 11.0, 8.0], [6.95, 7.47, 5.83], [8.86, 8.78, 1.54], [2.4, 11.17, 0.84], [10.56, 4.85, 8.41], [9.32, 1.89, 3.45], [7.72, 2.56, 5.09], [6.46, 9.61, 5.08], [0.03, 7.54, 0.13], [0.03, 8.05, 2.44], [0.88, 2.37, 5.57], [6.47, 5.3, 7.28], [1.88, 8.6, 1.06], [7.01, 0.4, 6.93], [11.11, 8.99, 9.46], [10.68, 3.4, 10.19], [3.43, 3.26, 7.67], [2.64, 4.0, 4.25], [7.65, 7.67, 11.01]], "Si": [[6.02, 4.58, 1.98], [10.33, 5.33, 6.89], [7.42, 5.97, 6.14], [1.57, 2.8, 4.14], [9.63, 8.15, 2.8], [6.6, 11.16, 5.37], [2.86, 9.8, 1.54], [10.06, 3.07, 2.61], [5.46, 9.66, 11.17], [1.96, 0.96, 10.82], [6.69, 3.61, 4.47], [4.12, 4.65, 4.33], [10.6, 10.1, 4.83], [0.41, 10.36, 8.75], [1.99, 11.09, 4.03], [3.98, 7.0, 6.48]]}}, "density": {"method": "The volume that VASP's r²SCAN+rVV10 gave after the learned potential's quench.", "known_error": "It was 4% from the measured density (root mean square) in 45 oxide glasses and dense films.", "g_per_cm3": 1.96}, "thermal_conductivity": {"method": "Calculated by the harmonic theory of Allen and Feldman, in r²SCAN+rVV10 without spin, by our plane-wave PAW DFT code. That relaxed the cell's atoms again at its volume, to 0.003 eV/Å, and found its force constants by perturbation theory, at 500 eV and Γ. They were interpolated to 4×4×4 wavevectors, with the long-ranged forces of the Born charges. A mode's diffusivity sums its couplings to the others by the heat flux, and we gave that sum's delta function a Gaussian's standard deviation of 1.9 meV, which is four spacings of the lower half of the modes. The modes have Bose–Einstein statistics, and the structure is frozen at every temperature. Anharmonicity, the long free paths of sound waves, any electrons' heat and a film's interfaces are left out.", "known_error": "It usually reads low, and it failed its check on films. For about 55 bulk oxide glasses at room temperature, it gave a median 0.8 of the measured value, and 0.65 to 1.1 for eight in ten. About a quarter of those were measured as diffusivities, which we multiplied by our own heat capacities. For 19 oxide and nitride films the median was 0.8 too, but that range was 0.5 to 1.6, and it predicted the changes between one laboratory's films no better than assuming none. In–Zn and In–Ga–Zn oxides read 0.45 to 0.75, and no oxide of Hf or Zr could be checked. Other temperatures are nearly unchecked, and the cold values can be much lower still, as Si₃N₄'s was at 100 K.", "at_300_k_w_per_m_k": 0.661, "along_x_y_and_z_at_300_k_w_per_m_k": [0.705, 0.591, 0.686], "by_temperature_w_per_m_k": {"100 K": 0.341, "150 K": 0.457, "200 K": 0.542, "250 K": 0.608, "300 K": 0.661, "400 K": 0.74, "500 K": 0.795, "600 K": 0.834}}, "dielectric_response": {"method": "Perturbation theory in r²SCAN+rVV10 by our DFT code, on a shifted 2×2×2 mesh, with the ions' part from the harmonic modes at Γ. One soft mode can dominate that part in a cell.", "known_error": "These weren't themselves checked against measurements. In 356 oxide cells both constants were a median 2% above those of a method in VASP, whose static constant erred by about 25% against measured oxides. That one was 1.6 to 1.8 times too high for five of nine films with much La or Zr, and only 0.4 to 0.6 of the four highest measured constants, those of Nb₂O₅, SrTa₂O₆, LaLuO₃ and a bismuth borate.", "electronic_dielectric_constant": 2.09, "static_dielectric_constant": 3.44, "mean_born_charges_e": {"B": 2.18, "O": -1.53, "Si": 3.21}}, "notes_on_the_results": {"caution": ["In this cell, as last relaxed in r²SCAN+rVV10 by our DFT code, boron has only two neighbours within 2 Å at 1 of 20 sites. The learned potential's fast quench often leaves such atoms, which a real glass needn't have. In r²SCAN+rVV10, cells with them typically have a harmonic mode at 1,800 to 2,100 cm⁻¹, which cells without them lack."]}, "run_times": ["r²SCAN+rVV10 relaxation, perturbation theory with a field and Allen–Feldman sums in our DFT code (98 atoms): 411 s on 16 vCPUs (AMD EPYC)."]}